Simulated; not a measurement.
{"formula": "CsNa2AgCl4", "space_group": "Cmcm", "property": "refractive index and optical absorption", "method": {"name": "r²SCAN+rVV10 by independent particles, moved to HSE06's gap, without excitons, local fields, phonons or spin–orbit coupling", "program": "dft", "known_error": "In our tests on 54 crystals with direct gaps over 1.2 eV, it missed the refractive index measured below the gap by 3% on average, while Abbe numbers were about a quarter too high, and absorption near the edge was often only half the measured."}, "notes": ["The onsets rest on HSE06's gap, which is too narrow in such halides, and leave out excitons, which lower a real edge and so take back part of that error. In our tests on five, that gap lay from 1.5 eV under the measured edge of absorption to 0.3 above it.", "The remaining notes are on the crystal's structure and ground state.", "r²SCAN+rVV10 puts Cu's and Ag's filled d levels too high, so such a compound's gap is typically 1 to 2 eV too narrow, and can close."], "structure": {"cell": {"a": 4.235, "b": 14.31, "c": 14.172}, "sites": [["Cs", "4c", 0, 0.1236, 0.25], ["Na", "8f", 0, 0.3756, 0.0486], ["Ag", "4c", 0, 0.8452, 0.25], ["Cl", "4a", 0, 0, 0], ["Cl", "4c", 0, 0.4428, 0.25], ["Cl", "8f", 0, 0.2533, 0.6024]], "relaxed_in": "r²SCAN+rVV10", "starting_structure": "a calculated one from the Alexandria database"}, "values": {"refractive_index_at_long_wavelengths": 1.67, "electronic_permittivity": 2.8, "refractive_index_at_589_nm": 1.7, "refractive_index_at_589_nm_by_polarisation": {"along a": 1.7, "along b": 1.69, "along c": 1.69}, "birefringence_at_long_wavelengths": 0.013, "birefringence_at_589_nm": 0.014, "abbe_number": 41, "onset_of_direct_absorption_at_1_per_μm_eV": 4.8, "onset_above_band_gap_eV": 0.06, "onset_of_direct_absorption_at_10_per_μm_eV": 5.77, "direct_absorption_at_589_nm_per_μm": 0, "efficiency_of_an_ideal_solar_cell_0.5_μm_thick_by_direct_absorption_percent": 0.0}, "ground_state": {"method": "r²SCAN+rVV10", "program": "dft", "energy_above_hull_meV_per_atom": 51, "magnetic_order": "none"}, "notes_on_the_results": {"notes": ["Every transition is moved up by 0.95 eV, which makes the least direct gap 4.75 eV, as in HSE06. That is also its band gap, to within 0.02 eV.", "The transition across r²SCAN+rVV10's least direct gap, at Γ, is allowed: its Kane energy 2|p|²/m is 1.63 eV, as a mean over polarisations (2.9 along a, 0.00 along b and 2.0 along c). That is summed over the 2 transitions within about 0.03 eV of the lowest.", "Some polarisation reaches 1 per μm at 4.77 eV, and at 4.96 eV all of them do, a spread of 0.19 eV. By axis, it is first reached at 4.77 eV along a, 4.96 eV along b and 4.78 eV along c.", "Up to 12 eV, the mean ε₂, smoothed by 0.1 eV, has peaks of 0.63 at 5.8 eV, 3.3 at 8.4 eV, 3.8 at 9.4 eV and 3.6 at 11.4 eV."]}, "run_times": {"this_property": ["HSE06 single point with band energies (16 atoms, 12 k-points, bands at 3 k-points): 27 s on 16 vCPUs (Intel Xeon).", "r²SCAN+rVV10 single point with independent-particle optics (16 atoms, 48 k-points, 24-point k-mesh for the optics, 151 bands, k·p interpolation between the k-points): 99 s on 4 vCPUs (Intel Xeon).", "r²SCAN+rVV10 single point with independent-particle optics (16 atoms, 48 k-points, 1 k-point for the optics, 39 empty bands): 44 s on 4 vCPUs (Intel Xeon).", "Together these used 17 vCPU-minutes."]}}